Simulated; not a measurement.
{"material": "amorphous SiO₂/largely crystalline HfO₂ with an oxide layer of 75% Ga and 25% Sc", "family": "dipole layers between amorphous silica and largely crystalline hafnia", "design": {"dopant": "Sc", "codopant": "Ga", "share": 75}, "added_cations_1e14_per_cm2": {"Ga": 5.44, "Sc": 1.81}, "method": "Learned potentials made this structure. NEP89 quenched the two films, and PET-MAD relaxed them, and then, with every mass set to 25 u, melted the middle of the stack at 5000 K, held it at 3200 K for 4.5 ps, cooled it to 1400 K in 9 ps and then to 100 K, and relaxed it. r²SCAN at 500 eV (PAW, Γ point, dipole correction) then relaxed it for up to 12 steps, towards 0.12 eV/Å. Atoms tagged 0 stayed where the potentials put them, and those tagged 2 moved as one body. The undoped stacks' and crystalline oxides' values were calculated beforehand in the DFT code, with the same PAW files. A threshold shift is the vacuum step of a blank, which is the same stack with a layer of HfO₂, less this stack's.", "check_against_measurements": "This method missed its check: for six elements, differences between mean shifts were 0.32 V off, where 0.25 was allowed and predicting no change gives 0.44. That supports a large change's direction, and not its size. The other quantities are unchecked. No measured shift was compared for Ga. Measured with Sc alone, in other stacks: −0.05 V for a whole film of its oxide, with fixed charge taken out (Adachi et al., ECS Transactions 11(4), 157, 2007).", "limits": "There is no silicon channel, gate metal or fixed charge, and the layer was put at the interface by hand. The potentials have no explicit long-range electrostatics. PET-MAD's energies favour large dipoles more than r²SCAN's do, so it probably exaggerates differences between layers. The slab's free faces can set its gap. The melt's height is fixed by an assumed volume for each oxide, which the added thickness mostly repeats.", "note": "This is one small glass. Its step scatters from glass to glass by 0.6 to 1.2 V, depending on the layer, so only the mean of many is a prediction. A state's shares are as the DFT code divides it among the atoms, and another division would give other shares.", "zero_of_the_shifts": "The blank only adds HfO₂ to HfO₂, which should shift nothing, yet its vacuum step lies 0.26 ± 0.05 V from that of the stack with no layer, for an unknown cause. So the zero of these shifts is unsure by about that much, and those from the blank were mostly more negative than the measured ones.", "threshold_shift_of_all_cells_V": {"mean": 0.043, "standard_error": 0.068, "cells": 127, "mean_from_the_stack_with_no_layer": 0.308}, "r2SCAN": {"vacuum_step_hafnia_less_silica_eV": -1.066, "slab_gap_eV": 3.885, "highest_filled_state_shares": {"O": 0.95, "Si": 0.0, "Hf": 0.01, "Ga": 0.04, "Sc": 0.0}, "lowest_empty_state_shares": {"O": 0.44, "Si": 0.0, "Hf": 0.53, "Ga": 0.02, "Sc": 0.0}, "threshold_shift_V": -0.609, "largest_force_left_eV_per_angstrom": 0.116, "dopants": {"Ga": {"effective_coordination_number": 4.34, "oxygen_bond_angstrom": 1.88, "share_of_its_oxygens_on_Si": 0.23, "share_of_its_oxygens_on_Hf": 0.73}, "Sc": {"effective_coordination_number": 4.78, "oxygen_bond_angstrom": 2.056, "share_of_its_oxygens_on_Si": 0.25, "share_of_its_oxygens_on_Hf": 0.75}}, "Si_O_Si_bridges": 42, "oxygens_on_one_Si": 11, "O_O_bonds": 0}, "structure_from_the_learned_potentials": {"cell_angstrom": [10.5, 10.5, 29.0], "elements": "O O O Si O O O Si Si Si O O O O Si O O O O O O O O O O Si Si O O O Si Si O Si O O Si O O O Si Si Si O Si O O Si O O O O O O O O Si O Si O O Si Si O Si O Si Si O Si O O O Hf O O Hf O O Hf O O O Hf O O Hf Hf Hf O O Hf Hf O O O Hf Hf O O O O O O O Hf O Hf Hf Hf O O O O O O O Hf O O Hf O O Hf O Hf O O O Hf Hf O Hf O O O O O O O O Hf Hf O O Ga Ga O Ga Ga O Sc Ga Sc O O Ga O O O O O O O", "tags": "10011101101011011000001010011010111000100000101001110010001011000011011122122111111212222111221121222212211112121222111122112111111121211222212111111111111111111111", "positions_angstrom": [[7.521, 1.696, 12.026], [8.244, 7.063, 5.355], [1.873, 1.411, 7.174], [2.202, 4.69, 11.094], [1.958, 5.117, 12.642], [2.294, 6.106, 10.307], [1.326, 9.439, 7.443], [7.716, 5.863, 11.252], [10.332, 2.919, 9.755], [7.905, 9.722, 8.65], [5.581, 3.23, 12.9], [9.821, 8.393, 6.633], [9.145, 6.592, 11.459], [9.454, 9.86, 11.884], [4.308, 3.884, 6.563], [1.465, 0.363, 11.899], [5.919, 3.095, 10.183], [9.495, 9.501, 8.98], [7.973, 9.884, 5.44], [5.726, 4.216, 5.84], [7.394, 2.097, 5.707], [3.8, 10.243, 7.668], [7.718, 4.28, 11.661], [7.485, 3.846, 7.756], [7.44, 5.868, 9.622], [7.238, 3.66, 6.144], [0.405, 1.994, 6.923], [1.144, 3.625, 10.42], [5.19, 5.427, 14.87], [1.698, 5.361, 7.91], [4.748, 10.355, 12.61], [2.68, 9.256, 8.291], [3.621, 3.967, 10.774], [2.19, 9.47, 11.438], [6.391, 9.782, 12.669], [7.784, 0.582, 7.769], [1.443, 4.853, 6.379], [3.001, 4.612, 5.869], [2.85, 7.028, 14.508], [8.394, 4.509, 5.365], [8.338, 4.94, 8.614], [3.43, 1.327, 7.564], [1.965, 6.646, 8.849], [0.536, 7.417, 8.906], [6.759, 0.275, 11.4], [4.382, 4.26, 8.167], [9.334, 4.162, 9.603], [0.031, 8.687, 8.036], [7.431, 8.528, 7.612], [2.41, 9.606, 9.844], [3.635, 9.307, 12.157], [5.201, 0.775, 11.314], [0.649, 3.451, 6.287], [0.347, 5.81, 5.576], [7.191, 10.012, 10.072], [4.195, 2.248, 6.476], [9.213, 5.822, 5.891], [9.158, 5.789, 7.518], [6.551, 3.193, 11.674], [9.852, 1.128, 6.043], [2.437, 9.612, 15.767], [10.379, 0.689, 11.895], [8.248, 0.815, 6.216], [3.086, 7.684, 8.23], [8.273, 8.459, 6.196], [10.147, 2.132, 8.319], [1.752, 5.908, 14.096], [4.424, 3.319, 9.53], [3.798, 1.894, 9.036], [8.504, 1.921, 13.603], [1.259, 8.257, 11.889], [6.657, 6.562, 12.242], [9.054, 0.841, 21.369], [5.131, 9.677, 22.07], [9.061, 3.21, 17.092], [3.857, 2.535, 23.268], [5.33, 5.998, 21.757], [3.846, 2.819, 15.245], [9.318, 7.756, 20.962], [5.695, 2.847, 17.936], [7.429, 8.311, 18.781], [10.113, 2.464, 19.543], [5.12, 7.506, 17.654], [2.75, 7.56, 23.014], [4.705, 5.912, 19.616], [0.962, 4.211, 21.575], [5.224, 2.464, 21.727], [7.684, 0.798, 22.906], [0.292, 6.207, 21.557], [0.268, 6.725, 14.055], [7.026, 1.161, 18.1], [3.58, 0.835, 15.797], [2.51, 4.214, 22.877], [3.311, 9.515, 23.463], [8.822, 3.754, 21.096], [7.037, 6.621, 20.659], [10.392, 2.409, 21.834], [1.011, 1.964, 18.218], [5.929, 7.946, 22.559], [6.779, 5.785, 23.255], [3.716, 4.118, 21.232], [6.244, 4.183, 21.35], [2.124, 0.124, 18.571], [8.644, 9.319, 22.868], [1.056, 8.155, 22.105], [6.138, 9.815, 17.943], [6.519, 3.238, 16.029], [9.318, 7.525, 18.817], [8.984, 4.119, 19.036], [7.905, 7.419, 22.429], [6.918, 4.232, 18.781], [9.053, 2.468, 23.387], [4.986, 2.302, 19.719], [1.379, 2.544, 23.44], [1.48, 5.969, 23.318], [1.034, 0.552, 21.899], [10.032, 5.755, 19.656], [3.598, 7.59, 19.264], [4.454, 0.537, 13.986], [4.016, 4.1, 17.676], [10.141, 9.648, 21.306], [3.784, 7.588, 21.356], [2.563, 7.863, 17.582], [1.104, 9.382, 17.365], [6.068, 10.355, 23.645], [9.92, 7.995, 12.526], [4.668, 9.509, 19.548], [1.411, 3.988, 17.947], [8.343, 5.979, 17.853], [2.879, 4.39, 19.361], [3.932, 7.994, 15.868], [4.458, 1.157, 17.605], [7.816, 4.111, 22.753], [10.178, 7.853, 16.918], [6.347, 0.736, 21.341], [2.391, 2.375, 19.655], [7.689, 9.687, 16.596], [6.578, 2.55, 23.236], [9.209, 5.844, 22.765], [3.734, 0.738, 21.392], [3.935, 5.826, 23.276], [6.527, 6.361, 18.695], [2.609, 0.934, 23.038], [8.054, 5.9, 15.157], [5.709, 7.969, 14.692], [3.652, 0.9, 19.422], [2.552, 3.732, 16.335], [10.006, 1.479, 13.26], [9.44, 7.117, 15.391], [8.155, 4.129, 15.746], [0.045, 9.137, 19.303], [8.493, 1.071, 16.723], [6.431, 6.41, 14.049], [7.043, 9.455, 14.76], [5.043, 9.748, 16.224], [7.849, 0.922, 14.671], [5.294, 3.669, 14.631], [1.609, 4.829, 15.26], [2.119, 6.243, 19.887], [9.931, 1.701, 10.724], [1.929, 1.914, 16.386], [10.318, 0.467, 17.19], [8.728, 8.379, 14.204], [8.475, 3.419, 14.071]]}, "structure_after_r2SCAN": {"cell_angstrom": [10.5, 10.5, 29.0], "elements": "O O O Si O O O Si Si Si O O O O Si O O O O O O O O O O Si Si O O O Si Si O Si O O Si O O O Si Si Si O Si O O Si O O O O O O O O Si O Si O O Si Si O Si O Si Si O Si O O O Hf O O Hf O O Hf O O O Hf O O Hf Hf Hf O O Hf Hf O O O Hf Hf O O O O O O O Hf O Hf Hf Hf O O O O O O O Hf O O Hf O O Hf O Hf O O O Hf Hf O Hf O O O O O O O O Hf Hf O O Ga Ga O Ga Ga O Sc Ga Sc O O Ga O O O O O O O", "tags": "10011101101011011000001010011010111000100000101001110010001011000011011122122111111212222111221121222212211112121222111122112111111121211222212111111111111111111111", "positions_angstrom": [[7.383, 1.527, 12.002], [8.244, 7.063, 5.355], [1.873, 1.411, 7.174], [2.168, 4.625, 11.025], [1.763, 4.938, 12.551], [2.287, 6.072, 10.296], [1.326, 9.439, 7.443], [7.52, 5.74, 11.23], [10.301, 2.896, 9.753], [7.905, 9.722, 8.65], [5.441, 3.049, 12.837], [9.821, 8.393, 6.633], [8.893, 6.559, 11.463], [9.292, 9.807, 11.847], [4.308, 3.884, 6.563], [1.318, 0.249, 11.898], [5.898, 2.992, 10.162], [9.495, 9.501, 8.98], [7.973, 9.884, 5.44], [5.726, 4.216, 5.84], [7.394, 2.097, 5.707], [3.8, 10.243, 7.668], [7.645, 4.16, 11.654], [7.485, 3.846, 7.756], [7.342, 5.782, 9.591], [7.238, 3.66, 6.144], [0.405, 1.994, 6.923], [1.176, 3.551, 10.299], [4.869, 5.114, 14.809], [1.698, 5.361, 7.91], [4.592, 10.169, 12.54], [2.68, 9.256, 8.291], [3.625, 3.96, 10.762], [2.026, 9.357, 11.405], [6.225, 9.571, 12.565], [7.784, 0.582, 7.769], [1.443, 4.853, 6.379], [3.001, 4.612, 5.869], [2.568, 6.781, 14.378], [8.394, 4.509, 5.365], [8.338, 4.94, 8.614], [3.43, 1.327, 7.564], [1.965, 6.646, 8.849], [0.536, 7.417, 8.906], [6.611, 0.135, 11.361], [4.382, 4.26, 8.167], [9.336, 4.17, 9.611], [0.031, 8.687, 8.036], [7.431, 8.528, 7.612], [2.338, 9.588, 9.834], [3.46, 9.13, 12.125], [5.047, 0.611, 11.259], [0.649, 3.451, 6.287], [0.347, 5.81, 5.576], [7.104, 9.935, 10.026], [4.195, 2.248, 6.476], [9.213, 5.822, 5.891], [9.158, 5.789, 7.518], [6.483, 3.064, 11.673], [9.852, 1.128, 6.043], [2.02, 9.329, 15.647], [10.242, 0.622, 11.89], [8.248, 0.815, 6.216], [3.086, 7.684, 8.23], [8.273, 8.459, 6.196], [10.147, 2.132, 8.319], [1.464, 5.678, 13.996], [4.423, 3.308, 9.522], [3.798, 1.894, 9.036], [8.314, 1.676, 13.607], [1.055, 8.156, 11.795], [6.346, 6.327, 12.155], [8.5, 0.466, 21.25], [4.577, 9.302, 21.951], [8.632, 2.868, 17.027], [3.303, 2.16, 23.148], [4.776, 5.623, 21.638], [3.451, 2.519, 15.09], [8.768, 7.383, 20.827], [5.22, 2.494, 17.835], [6.94, 7.933, 18.656], [9.643, 2.11, 19.434], [4.645, 7.153, 17.543], [2.196, 7.185, 22.894], [4.183, 5.537, 19.477], [0.408, 3.836, 21.455], [4.67, 2.089, 21.608], [7.13, 0.423, 22.786], [-0.261, 5.832, 21.438], [0.002, 6.524, 13.938], [6.541, 0.819, 18.029], [3.178, 0.527, 15.657], [1.956, 3.838, 22.757], [2.757, 9.14, 23.343], [8.276, 3.372, 20.98], [6.488, 6.257, 20.537], [9.838, 2.034, 21.715], [0.527, 1.653, 18.063], [5.375, 7.571, 22.44], [6.225, 5.41, 23.135], [3.162, 3.743, 21.112], [5.69, 3.808, 21.231], [1.622, -0.223, 18.47], [8.09, 8.944, 22.748], [0.502, 7.78, 21.985], [5.695, 9.47, 17.865], [6.139, 2.886, 15.953], [8.83, 7.155, 18.676], [8.481, 3.75, 18.958], [7.351, 7.044, 22.309], [6.415, 3.865, 18.692], [8.499, 2.092, 23.268], [4.474, 1.953, 19.597], [0.825, 2.168, 23.32], [0.926, 5.594, 23.199], [0.48, 0.177, 21.78], [9.522, 5.384, 19.532], [3.088, 7.229, 19.143], [4.335, 0.312, 13.946], [3.566, 3.754, 17.535], [9.587, 9.273, 21.186], [3.23, 7.213, 21.236], [2.107, 7.557, 17.442], [0.641, 9.055, 17.237], [5.514, 9.98, 23.526], [9.721, 7.926, 12.5], [4.174, 9.147, 19.439], [0.948, 3.664, 17.787], [7.83, 5.598, 17.722], [2.4, 4.041, 19.222], [3.554, 7.724, 15.797], [3.961, 0.824, 17.49], [7.262, 3.736, 22.633], [9.741, 7.49, 16.808], [5.793, 0.361, 21.221], [1.901, 2.035, 19.498], [7.257, 9.384, 16.532], [6.024, 2.175, 23.116], [8.655, 5.469, 22.645], [3.18, 0.363, 21.272], [3.381, 5.451, 23.157], [6.02, 5.988, 18.585], [2.055, 0.559, 22.919], [7.698, 5.621, 15.017], [5.376, 7.69, 14.598], [3.148, 0.548, 19.296], [2.128, 3.406, 16.192], [9.851, 1.341, 13.289], [9.098, 6.801, 15.229], [7.74, 3.874, 15.722], [-0.465, 8.774, 19.172], [8.041, 0.771, 16.667], [6.065, 6.122, 13.952], [6.714, 9.166, 14.671], [4.623, 9.444, 16.145], [7.636, 0.606, 14.582], [4.941, 3.353, 14.55], [1.272, 4.586, 15.135], [1.615, 5.885, 19.734], [9.873, 1.711, 10.757], [1.518, 1.595, 16.24], [9.878, 0.15, 17.042], [8.458, 8.174, 14.122], [8.173, 3.158, 14.08]]}, "run_times": ["melt and quench of 2 cells with the learned potential PET-MAD, 64 runs (164 atoms): 2,055 to 5,384 s each on 4 vCPUs (AMD EPYC, Intel Xeon).", "r²SCAN relaxation, 128 runs (164 atoms): 103 to 858 s each on 16 vCPUs (AMD EPYC, Intel Xeon).", "HSE06 single point, 4 runs (164 atoms): 388 to 704 s each on 16 vCPUs (AMD EPYC, Intel Xeon)."]}